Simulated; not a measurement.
{"formula": "Pt2GaCrO8", "space_group": "Cmmm", "property": "band gap", "method": {"name": "HSE06, without phonons or spin–orbit coupling", "program": "dft", "known_error": "In our tests HSE06 and r²SCAN disagreed on which magnets are half-metals, as on Co₂MnSi and Co₂FeSi, and we have no test of one spin's gap against measurement."}, "notes": ["HSE06 exaggerates a metal's splitting of the spins, and can make a half-metal of one that really has no such gap, or no moments.", "The calculation keeps the crystal's symmetry, so it could miss a gap that needs orbitals or charges to order, or atoms to pair.", "Spin–orbit coupling, which is left out, can open a gap in a partly filled 4d or 5d shell.", "The remaining notes are on the crystal's structure and ground state.", "Without a U, r²SCAN can turn an insulating oxide or halide with moments into a metal.", "r²SCAN can give a metal moments that are too large, or that the real one lacks, and can choose the wrong order."], "structure": {"cell": {"a": 6.321, "b": 6.376, "c": 6.112}, "sites": [["Pt", "4k", 0, 0, 0.2512], ["Ga", "2b", 0.5, 0, 0], ["Cr", "2c", 0.5, 0, 0.5], ["O", "4i", 0, 0.1949, 0], ["O", "4j", 0, 0.2005, 0.5], ["O", "8o", 0.311, 0, 0.2567]], "relaxed_in": "r²SCAN", "starting_structure": "a calculated one, made by putting other elements into a structure from the Materials Project or the Crystallography Open Database and relaxing it with the learned potential PET-OMat"}, "values": {"band_gap_eV": 0.0, "gap_of_one_spin_eV": 2.54}, "ground_state": {"method": "r²SCAN", "program": "dft", "energy_above_hull_meV_per_atom": 25, "band_gap_eV": 0.0, "band_gap_with_spin_orbit_eV": 0.0, "magnetic_order": "ferromagnetic"}, "notes_on_the_results": {"notes": ["It is a half-metal in HSE06: the minority spin has a gap of 2.54 eV, with the Fermi level about 0.2 eV above the gap's lower edge.", "In r²SCAN it isn't a half-metal."]}, "run_times": {"this_property": ["HSE06 single point with band energies, 2 runs (12 atoms, 108 k-points, bands at 12 k-points, spin-polarised): 4.8 to 5.1 min each on 16 vCPUs (AMD EPYC).", "PBEsol+U single point, 6 runs (12 atoms, 32 k-points, spin-polarised): 7 to 10 s each on 4 vCPUs (AMD EPYC), summing to 51 s.", "PBEsol+U search for the lowest filling of the orbitals (12 atoms, 32 k-points, spin-polarised, light settings): 42 s on 4 vCPUs (AMD EPYC).", "Together these used 2.7 vCPU-hours."]}}